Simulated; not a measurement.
{"formula": "Ba4MnAs4", "space_group": "P4_2/nmc", "property": "orbital make-up of the electronic states", "method": {"name": "r²SCAN+rVV10, with Löwdin's projections of the states", "program": "our DFT code", "known_error": "In our tests on 61 crystals, our DFT code and VASP agreed within 0.05 eV on a centre and 1 point on a share nine times in ten, but another choice of orbitals often changes a share by 10 to 60% of itself, and typically moves a centre by 0.1 eV, or by 0.3 for an early metal's d and 0.7 for a metal's p."}, "notes": ["Our DFT code projects the states on free atoms' orbitals, made orthogonal by Löwdin's method, and our own script averages over energy, so counts and shares are approximate.", "A shell's centre is the mean energy of the middle 80% of its filled states, over all its element's atoms, and its marks are the means around their 10% and 90% points. Its count includes its share of the bonds, so a formally empty shell has one too.", "Energies are from the Fermi level, and states are counted down to −12 eV, or −17 for Ba 5p, As 4s and As 4p. A shell may have gaps between its marks, so its centre is a mean and needn't be a level. Weight in a distant band can pull a mark far out, and the centre too.", "Densities of states are of both spins, and are converged to about 5%, except beside narrow peaks and in dips. Those at the Fermi level are averaged over about 0.1 eV, so beside a steep edge they take in its tail.", "The rest of the states lies in shells that aren't named, such as most elements' outer s, or in no orbital, as between the atoms. Most metals' empty p shells aren't projected on, so their neighbours' counts and shares take in part of that weight.", "The empty d shell of Ba is projected on for the shares, and not for the counts.", "The d shell of Ba is wide enough to take in part of the neighbours' states, so its weight at the Fermi level can be too high.", "These states are calculated without spin–orbit coupling, which would split Ba 5p.", "The remaining notes are on the crystal's structure and ground state.", "r²SCAN+rVV10 can give a metal moments that are too large, or that the real one lacks, and can choose the wrong order."], "values": {"filled_shells": {"Ba 5p": {"electrons_per_atom": 6.0, "centre_eV": -13.18, "lower_mark_eV": -13.5, "upper_mark_eV": -12.7}, "Mn 3d": {"electrons_per_atom": 5.5, "centre_eV": -2.82, "lower_mark_eV": -3.4, "upper_mark_eV": -0.9}, "As 4s": {"electrons_per_atom": 1.8, "centre_eV": -9.52, "lower_mark_eV": -10.5, "upper_mark_eV": -8.8}, "As 4p": {"electrons_per_atom": 4.6, "centre_eV": -1.39, "lower_mark_eV": -2.9, "upper_mark_eV": -0.4}}, "states_at_the_fermi_level_per_eV_per_atom": 0.36, "mean_states_per_eV_per_atom_in_ranges_from_the_fermi_level": {"−1.5 to 0 eV": 0.91, "−0.3 to 0 eV": 0.56, "0 to 0.3 eV": 0.32, "0 to 1.5 eV": 0.25}, "shares_at_the_fermi_level_percent": {"As 4p": 59, "Ba 5d": 22, "Mn 3d": 11, "As 4s": 2, "the rest": 7}, "states_at_the_fermi_level_per_eV_per_atom_of_its_element": {"Ba 5d": 0.18, "Mn 3d": 0.35, "As 4s": 0.012, "As 4p": 0.48}}, "structure": {"origin_choice": 2, "cell": {"a": 9.387, "c": 6.811}, "sites": [["Ba", "8g", 0.25, 0.0207, 0.5709], ["Mn", "2a", 0.75, 0.25, 0.75], ["As", "8g", 0.25, 0.529, 0.0598]], "relaxed_in": "r²SCAN+rVV10", "starting_structure": "a calculated one from the Alexandria database"}, "ground_state": {"method": "r²SCAN+rVV10", "program": "our DFT code", "energy_above_hull_meV_per_atom": 106, "magnetic_order": "ferromagnetic"}, "notes_on_the_results": {"notes": ["Within 1.5 eV of the Fermi level the density of states, per eV and atom and averaged over about 0.1 eV, is highest (1.44) at −0.70 eV. It stays above half of that from −0.97 to −0.23 eV. Within 1.5 eV of the Fermi level it is lowest (0.013) at +0.90 eV."]}, "run_times": {"this_property": ["Our DFT code, r²SCAN+rVV10 single point with density of states, 2 runs (18 atoms, 80 k-points, 490-point k-mesh for the density of states, spin-polarised): 2.6 to 3.5 min each on 16 vCPUs (Intel Xeon).", "Of these, the runs added for the analysis of the shells (methods run: r²SCAN+rVV10) used 56 vCPU-minutes.", "Of these, the runs added for the analysis of the Fermi level (methods run: r²SCAN+rVV10) used 42 vCPU-minutes.", "A calculation may also rest on runs that weren't added for it."]}}